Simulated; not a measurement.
{"formula": "MgO", "space_group": "Fm-3m", "property": "a dopant's or impurity's charge states, levels and formation energy", "of": {"defect": "Hf on Mg's site"}, "series": ["Guests on Mg's site in MgO (Fm-3m)", "Hf on Mg's site in different crystals"], "results": {"r²SCAN": {"method": {"name": "r²SCAN supercell at one k-point, searched from several starting structures in PBEsol, corrected for its size, and set against HSE06's band edges, with the energies of the states that are stable or nearly so from a larger supercell of 160 atoms", "program": "VASP 6.6.1 for the supercells and the alignment of the band edges, and our DFT code for the host's permittivities, gap in HSE06 and competing phases, with our own scripts for the search, the relaxations and the size correction", "known_error": "As it's run here, against 33 measured levels of 4d and 5d metals on a site (21 in Si or Ge), this method was 0.18 eV off on average, or 14% of the gap (35% at worst), and mostly too high, where guessing mid-gap is 26% off. Any that it didn't find in the gap (5) count as at its edge. That passed our mark. The tests of the method as it's run here weren't blind: the calculation, and our rules for which values count, were refined after results on those cases had been seen, though nothing was fitted to them. Formation energies were checked only for 8 interstitial 3d metals in Si, and were 0.43 eV (16%) from measured ones on average, and mostly too low.", "formation_energies": "They are VASP's, all raised by 0.18 eV, which is our DFT code's difference from it on single points at a charge of +2, each with its own elements. That is because VASP's PAW files here are lighter."}, "values": {"host_band_gap_in_HSE06_eV": 6.54, "stable_charges": [2, 1, 0], "further_charges_may_be_stable": true, "transition_levels": [{"charges": "+2/+1", "above_valence_band_eV": 5.66, "below_conduction_band_eV": 0.88}, {"charges": "+1/0", "above_valence_band_eV": 6.39, "below_conduction_band_eV": 0.15}], "formation_energy_with_fermi_level_at_valence_band_top_eV": {"+2": -7.4, "+1": -1.74, "0": 4.65}, "formation_energy_with_fermi_level_in_mid_gap_eV": -0.86, "growth_for_these_energies": {"favours_the_defect": "most", "chemical_potentials_from_elements_at_0_K_eV": {"Hf": -0.06, "Mg": -0.28}, "in_equilibrium_with": ["solid Hf₆O (structure by analogy)", "solid HfO₂ from the Materials Project"]}, "unpaired_electrons": {"+2": 0, "+1": 1, "0": 2}, "capture_of_a_carrier": {"charge_before": 1, "captures": "hole", "zero_phonon_line_eV": 5.66, "relaxation_energy_eV": 1.28, "mean_phonon_energy_meV": 80, "huang_rhys_factor": 16.0, "classical_barrier_to_nonradiative_capture_eV": 3.74, "emission_peak_if_radiative_eV": 4.38, "emission_width_at_300_K_eV": 0.79}}, "bader_charges": {"method": "Bader's partition of r²SCAN's density in our DFT code, on VASP's structures and spins, in units of e. They are usually much smaller than formal charges.", "by_the_cell's_charge": {"+2": {"guest": 2.63, "atom_that_it_replaces": 1.74, "nearest_neighbours": [{"element": "O", "count": 6, "mean_charge": -1.62, "in_the_perfect_crystal": -1.74}]}, "+1": {"guest": 2.08, "atom_that_it_replaces": 1.74, "nearest_neighbours": [{"element": "O", "count": 6, "mean_charge": -1.66, "in_the_perfect_crystal": -1.74}]}, "0": {"guest": 1.53, "atom_that_it_replaces": 1.74, "nearest_neighbours": [{"element": "O", "count": 6, "mean_charge": -1.7, "in_the_perfect_crystal": -1.74}]}}}, "second_code": {"method": "Our DFT code repeated the stable states in r²SCAN as single points on VASP's structures and spins, with its own PAW files and its own energies of the elements. It then searched each for a lower electronic state, with the spin free and the atoms held. The structures, the band edges, any change in a larger supercell and any hydrogen-like estimate are taken from the first calculation, so those aren't checked.", "levels_above_valence_band": {"(+2/+1)": {"VASP_eV": 5.66, "dft_eV": 5.6, "difference_as_percent_of_the_gap": -0.9}, "(+1/0)": {"VASP_eV": 6.39, "dft_eV": 6.35, "difference_as_percent_of_the_gap": -0.6}}, "formation_energy_from_the_elements_in_mid_gap": {"dft_eV": -0.65, "difference_as_percent": 21.3}, "search_by_charge": {"+2": "It found no state more than 0.05 eV lower.", "+1": "It found no state more than 0.05 eV lower.", "0": "It found no state more than 0.05 eV lower."}}, "g0w0": {"method": "Our DFT code ran G₀W₀ from r²SCAN, without spin–orbit coupling, on the host's own cell, with a k-mesh of 5×5×5, and on the defect's closed shells, with the supercell's 78 sites and one k-point. A closed shell's quasiparticle gives the level with the atoms held, and our own code corrects that for the cell's size, taking its charge as a point. VASP's energy of the relaxation that follows is added where an electron leaves, and subtracted where one arrives. A level that takes several electrons at once is the mean of its steps. These levels weren't converged in the cell's size or checked against measurements, and a d or f level can depend strongly on the functional from which G₀W₀ starts.", "host's_gap_eV": 8.15, "levels": {"(+2/+1)": {"r²SCAN's_level_as_percent_of_HSE06's_gap": 87, "G₀W₀'s_level_above_its_valence_band_eV": 6.49, "as_percent_of_its_gap": 80, "steps": [{"from_charge": 2, "to_charge": 1, "G₀W₀'s_level_with_the_atoms_held_eV": 7.57, "r²SCAN's_relaxation_energy_eV": 1.12, "change_in_a_larger_supercell_eV": 0.04}]}}}}, "HSE06": {"method": {"name": "HSE06 supercell at one k-point, with the atoms relaxed from where r²SCAN left them after a search in PBEsol, and corrected for its size, with r²SCAN's changes of energy in a larger supercell of 160 atoms", "program": "Our DFT code, after the semilocal runs in VASP 6.6.1, with our own scripts for the search, the relaxations and the size correction", "known_error": "As it's run here, against 33 measured levels of 4d and 5d metals on a site (21 in Si or Ge), this method was 0.12 eV off on average, or 10% of the gap (32% at worst), and mostly too high, where guessing mid-gap is 26% off. Any that it didn't find in the gap (6) count as at its edge. That passed our mark. The tests of the method as it's run here weren't blind: the calculation, and our rules for which values count, were refined after results on those cases had been seen, though nothing was fitted to them."}, "values": {"host_band_gap_eV": 6.54, "stable_charges": [2, 1, 0], "further_charges_may_be_stable": true, "transition_levels": [{"charges": "+2/+1", "above_valence_band_eV": 5.53, "below_conduction_band_eV": 1.01}, {"charges": "+1/0", "above_valence_band_eV": 6.35, "below_conduction_band_eV": 0.19}], "capture_of_a_carrier": {"charge_before": 1, "captures": "hole", "zero_phonon_line_eV": 5.53, "relaxation_energy_eV": 1.28, "mean_phonon_energy_meV": 81, "huang_rhys_factor": 15.8, "classical_barrier_to_nonradiative_capture_eV": 3.55, "emission_peak_if_radiative_eV": 4.26, "emission_width_at_300_K_eV": 0.79}}}, "DD-RSH-CAM": {"method": {"name": "DD-RSH-CAM supercell at one k-point, with the atoms relaxed from where r²SCAN left them after a search in PBEsol, and corrected for its size, with r²SCAN's changes of energy in a larger supercell of 160 atoms", "program": "Our DFT code, after the semilocal runs in VASP 6.6.1, with our own scripts for the search, the relaxations and the size correction", "known_error": "As it's run here, against 31 measured levels of 4d and 5d metals on a site (21 in Si or Ge), this method was 0.17 eV off on average, or 13% of the gap (32% at worst), and mostly too high, where guessing mid-gap is 25% off. Any that it didn't find in the gap (6) count as at its edge. That passed our mark. It gave no value for 2 more. The tests of the method as it's run here weren't blind: the calculation, and our rules for which values count, were refined after results on those cases had been seen, though nothing was fitted to them."}, "values": {"host_band_gap_eV": 8.53, "stable_charges": [2, 1, 0], "further_charges_may_be_stable": true, "transition_levels": [{"charges": "+2/+1", "above_valence_band_eV": 6.92, "below_conduction_band_eV": 1.61}, {"charges": "+1/0", "above_valence_band_eV": 7.82, "below_conduction_band_eV": 0.7}], "capture_of_a_carrier": {"charge_before": 1, "captures": "hole", "zero_phonon_line_eV": 6.92, "relaxation_energy_eV": 1.3, "mean_phonon_energy_meV": 82, "huang_rhys_factor": 15.8, "classical_barrier_to_nonradiative_capture_eV": 6.1, "emission_peak_if_radiative_eV": 5.62, "emission_width_at_300_K_eV": 0.8}}}}, "formation_energy_from_the_elements_in_mid_gap": {"about": "The guest comes from its element at 0 K, and any atom that it replaces returns to its own, so no compound limits their chemical potentials. The Fermi level is in the middle of HSE06's gap, and each method has its own lowest charge there. The elements have r²SCAN's structures and magnetic orders in each method, but for weak moments and moves worth under 0.05 eV, and any change that r²SCAN found in a larger supercell is added in each. Unless it's noted otherwise, the r²SCAN and rev-vdW-DF2 values are VASP's, shifted by our DFT code's difference from it on single points in r²SCAN. The HSE06 value comes from the same code and supercells as its levels, with no dispersion forces. The rev-vdW-DF2 value comes from single points in VASP on r²SCAN's structures and spins, at each charge within 0.5 eV of the lowest in r²SCAN. HSE06's and rev-vdW-DF2's formation energies haven't been checked against measurements. HSE06's value rests on elemental Hf, and a hybrid is poorly suited to a metal with partly filled d bands.", "r²SCAN": {"program": "VASP, shifted towards our DFT code", "charge": 2, "energy_eV": -0.65}, "HSE06": {"program": "our DFT code", "charge": 2, "energy_eV": -0.66, "by_charge_with_fermi_level_at_valence_band_top_eV": {"+2": -7.2, "+1": -1.67, "0": 4.69}}, "rev-vdW-DF2": {"program": "VASP, shifted towards our DFT code", "charge": 2, "energy_eV": -0.34}, "agreement": {"on_the_sign": "they agree", "spread_eV": 0.32, "spread_as_percent_of_the_mean_size": 58}}, "explaining_quantities": {"about": "These are for the first supercell, and the charges that came out stable, except those whose energy is only an estimate. Each functional relaxes from the last one's structure, and stops once it's predicted to gain under 8 meV more (16 in r²SCAN, after its first step), so distances may be a few hundredths of an Å off its own minimum, or still the last one's. One k-point can split bonds that should be equal, by as much as 6% for a soft centre in a narrow gap, and so a splitting of that size doesn't show a real distortion. A guest's move off its site may be false too. Orbitals are Kohn–Sham ones at the supercell's one k-point, which misses the band edges, and count from that functional's own valence-band top with no correction for the cell's charge, so they aren't transition levels. The nearest atoms needn't all be bonded.", "host_band_edges_on_r²SCAN's_structure_with_the_mean_potentials_aligned": {"r²SCAN": {"valence_band_top_eV": 0.0, "conduction_band_bottom_eV": 5.66}, "HSE06": {"valence_band_top_eV": -0.84, "conduction_band_bottom_eV": 5.7}}, "host_static_permittivity_in_r²SCAN_principal_values": [9.8, 9.8, 9.8], "r²SCAN": {"moments_and_shares": "within VASP's atomic spheres", "nearest_atoms_of_the_replaced_atom_Å": {"O": [2.1, 2.1, 2.1, 2.1, 2.1, 2.1]}, "by_charge": {"+2": {"no_atom_moved_in_this_functional": true, "nearest_atoms_Å": {"O": [2.07, 2.07, 2.07, 2.07, 2.07, 2.07]}, "guest_off_its_site_Å": 0.0, "largest_move_of_a_host_atom_Å": 0.08, "the_cell's_moment_μB": 0, "highest_filled_orbital": {"eV": -0.31, "percent_on_the_guest": 0}, "lowest_empty_orbital": {"eV": 5.62, "percent_on_the_guest": 82}}, "+1": {"nearest_atoms_Å": {"O": [2.08, 2.08, 2.18, 2.18, 2.18, 2.18]}, "guest_off_its_site_Å": 0.0, "largest_move_of_a_host_atom_Å": 0.08, "the_cell's_moment_μB": 1, "moment_on_the_guest_μB": 0.68, "highest_filled_orbital": {"eV": 5.15, "percent_on_the_guest": 80}, "lowest_empty_orbital": {"eV": 6.02, "percent_on_the_guest": 81}}, "0": {"nearest_atoms_Å": {"O": [2.19, 2.19, 2.21, 2.21, 2.23, 2.23]}, "guest_off_its_site_Å": 0.0, "largest_move_of_a_host_atom_Å": 0.16, "the_cell's_moment_μB": 2, "moment_on_the_guest_μB": 1.16, "highest_filled_orbital": {"eV": 5.48, "percent_on_the_guest": 78}, "lowest_empty_orbital": {"eV": 6.3, "percent_on_the_guest": 14}}}}, "HSE06": {"moments_and_shares": "Hirshfeld's and Voronoi's, in our DFT code", "nearest_atoms_of_the_replaced_atom_Å": {"O": [2.1, 2.1, 2.1, 2.1, 2.1, 2.1]}, "by_charge": {"+2": {"nearest_atoms_Å": {"O": [2.08, 2.08, 2.08, 2.08, 2.08, 2.08]}, "guest_off_its_site_Å": 0.0, "largest_move_of_a_host_atom_Å": 0.09, "the_cell's_moment_μB": 0, "highest_filled_orbital": {"eV": -0.32, "percent_on_the_guest": 0}, "lowest_empty_orbital": {"eV": 6.78, "percent_on_the_guest": 55}}, "+1": {"no_atom_moved_in_this_functional": true, "nearest_atoms_Å": {"O": [2.08, 2.08, 2.18, 2.18, 2.18, 2.18]}, "guest_off_its_site_Å": 0.0, "largest_move_of_a_host_atom_Å": 0.08, "the_cell's_moment_μB": 1, "moment_on_the_guest_μB": 0.64, "highest_filled_orbital": {"eV": 5.41, "percent_on_the_guest": 57}, "lowest_empty_orbital": {"eV": 7.11, "percent_on_the_guest": 2}}, "0": {"nearest_atoms_Å": {"O": [2.2, 2.2, 2.21, 2.22, 2.24, 2.24]}, "guest_off_its_site_Å": 0.0, "largest_move_of_a_host_atom_Å": 0.16, "the_cell's_moment_μB": 2, "moment_on_the_guest_μB": 1.19, "highest_filled_orbital": {"eV": 5.86, "percent_on_the_guest": 55}, "lowest_empty_orbital": {"eV": 7.2, "percent_on_the_guest": 4}}}}, "DD-RSH-CAM": {"moments_and_shares": "Hirshfeld's and Voronoi's, in our DFT code", "nearest_atoms_of_the_replaced_atom_Å": {"O": [2.1, 2.1, 2.1, 2.1, 2.1, 2.1]}, "by_charge": {"+2": {"nearest_atoms_Å": {"O": [2.07, 2.07, 2.07, 2.07, 2.07, 2.07]}, "guest_off_its_site_Å": 0.0, "largest_move_of_a_host_atom_Å": 0.09, "the_cell's_moment_μB": 0, "highest_filled_orbital": {"eV": -0.34, "percent_on_the_guest": 0}, "lowest_empty_orbital": {"eV": 9.09, "percent_on_the_guest": 4}}, "+1": {"nearest_atoms_Å": {"O": [2.09, 2.09, 2.18, 2.18, 2.18, 2.18]}, "guest_off_its_site_Å": 0.0, "largest_move_of_a_host_atom_Å": 0.08, "the_cell's_moment_μB": 1, "moment_on_the_guest_μB": 0.66, "highest_filled_orbital": {"eV": 5.93, "percent_on_the_guest": 59}, "lowest_empty_orbital": {"eV": 9.17, "percent_on_the_guest": 1}}, "0": {"nearest_atoms_Å": {"O": [2.2, 2.2, 2.22, 2.22, 2.24, 2.25]}, "guest_off_its_site_Å": 0.0, "largest_move_of_a_host_atom_Å": 0.16, "the_cell's_moment_μB": 2, "moment_on_the_guest_μB": 1.23, "highest_filled_orbital": {"eV": 6.43, "percent_on_the_guest": 57}, "lowest_empty_orbital": {"eV": 9.23, "percent_on_the_guest": 3}}}}}, "structure": {"host": {"relaxed_in": "r²SCAN", "relaxed_by": "our DFT code", "cell": {"a": 4.204}, "sites": [["Mg", "4a", 0, 0, 0], ["O", "4b", 0.5, 0.5, 0.5]], "starting_structure": "a measured one from the Crystallography Open Database"}, "defect_in_r²SCAN": {"supercell_vectors_Å": [[-6.306, 4.204, 6.306], [-6.306, -6.306, 4.204], [6.306, 4.204, 6.306]], "the_16_nearest_atoms_from_the_guest_by_charge_Å": {"+2": [["O", 2.07, 0.0, 0.0], ["O", 0.0, 0.0, 2.07], ["O", 0.0, 0.0, -2.07], ["O", -2.07, 0.0, 0.0], ["O", 0.0, -2.07, 0.0], ["O", 0.0, 2.07, 0.0], ["Mg", 0.0, -2.16, -2.16], ["Mg", 0.0, -2.16, 2.16], ["Mg", 2.16, -2.16, 0.0], ["Mg", 0.0, 2.16, -2.16], ["Mg", -2.16, -2.16, 0.0], ["Mg", -2.16, 0.0, 2.16], ["Mg", -2.16, 0.0, -2.16], ["Mg", 0.0, 2.16, 2.16], ["Mg", 2.16, 0.0, 2.16], ["Mg", -2.16, 2.16, 0.0]], "+1": [["O", -2.08, 0.0, 0.0], ["O", 2.08, 0.0, 0.0], ["O", 0.0, 2.18, -0.02], ["O", 0.0, 0.02, -2.18], ["O", 0.0, -2.18, 0.02], ["O", 0.0, -0.02, 2.18], ["Mg", 0.0, 2.13, 2.13], ["Mg", 0.0, -2.13, -2.13], ["Mg", 0.0, 2.13, -2.13], ["Mg", 0.0, -2.13, 2.14], ["Mg", 2.14, 2.16, 0.0], ["Mg", -2.14, 2.16, 0.0], ["Mg", -2.14, 0.0, 2.16], ["Mg", 2.14, -2.16, 0.0], ["Mg", -2.14, 0.0, -2.16], ["Mg", 2.14, 0.0, 2.16]], "0": [["O", 0.01, 0.0, -2.19], ["O", 0.0, 0.01, 2.19], ["O", -2.21, -0.09, 0.0], ["O", 2.21, 0.1, 0.0], ["O", -0.09, -2.22, 0.0], ["O", 0.1, 2.23, 0.0], ["Mg", 2.09, -2.09, 0.0], ["Mg", -2.09, 2.1, 0.0], ["Mg", 0.0, -2.13, -2.11], ["Mg", 0.0, -2.12, 2.12], ["Mg", 0.0, 2.13, -2.12], ["Mg", 0.0, 2.14, 2.12], ["Mg", -2.13, 0.01, 2.13], ["Mg", -2.13, 0.0, -2.13], ["Mg", 2.14, 0.0, -2.13], ["Mg", 2.14, 0.0, 2.13]]}}}, "notes": {"on all the methods": ["Charges from +2 to 0 were calculated, in a supercell of 78 atoms whose images lie 9.9 Å apart. There, at one mean-value k-point, away from Γ, VASP relaxed 22 defect structures with PBEsol, and then, with r²SCAN, the best at each charge that the defect held. A relaxation stops, often at its first step in the second functional, once it is predicted to gain under 4 meV more in the first or 8 meV in the second (16 after its first step), and that gain is counted. One that runs out of steps may have up to 50 meV left. The size correction (after Kumagai and Oba) uses a static permittivity of 9.8. Of the structures in PBEsol, 12 began from random distortions, at charges of +2, +1 and 0. Where PBEsol left other forms near the best there, the lowest few were relaxed in r²SCAN too. That stage found no clearly lower state that is counted.", "Only the nearest neighbours are listed, so longer bonds may be left out.", "Every value leaves out spin–orbit coupling, which in r²SCAN hardly changes the host's gap. It is strong in the 5d shell of Hf, so any level or spin that involves that shell is less sure.", "The host was relaxed with its symmetry kept. On a coarser k-mesh that both codes took, VASP's gap with the supercell's PAW files differs from our DFT code's in HSE06 by −0.033 eV (−0.5%), and in DD-RSH-CAM by −0.105 eV (−1.2%). The conduction-band bottom is set by our DFT code's gap, so depths below it from VASP's cells would change by as much against VASP's own.", "DD-RSH-CAM's share of exact exchange comes from the electronic permittivity in r²SCAN, and wasn't made self-consistent. Fitted to the screening in the random-phase approximation on r²SCAN's bands, its inverse range is 1.47 Å⁻¹.", "The search can still miss a lower structure. In 91 settled defects of a random sample, twelve further random starting structures at each charge that they held lowered the least energy at some Fermi level by over 0.1 eV in 11, in r²SCAN's first supercell. The median of those falls was 0.4 eV (17% of the gap), and the largest 1.9 eV. Counting unstable charges too, 27 of 424 states fell by over 0.1 eV. This record's values include no such further random structures.", "To scale any error here, 0.1 eV is 1.5% of this crystal's gap in HSE06. The tests and other runs of ours that the methods' notes cite mostly used earlier builds of the programs."], "on r²SCAN": ["Aligned by the mean electrostatic potential, HSE06's valence-band top lies 0.84 eV below r²SCAN's, and its conduction-band bottom 0.04 eV above r²SCAN's, whose gap is 5.66 eV with the supercell's settings. Unless it is said below, a deep level stays put while those edges move, so its depth changes by that edge's shift.", "With r²SCAN, VASP also relaxed the states that are stable or nearly so in a larger supercell, of 160 atoms whose images lie 12.6 Å apart, and corrected them likewise. That changed their energies by −0.08 eV at +2, −0.04 eV at +1 and −0.01 eV at 0. The results include those changes, while the structures and the relaxation that follows a capture are the first cell's. Any other charge takes the change of the nearest one that was repeated. Counting from the valence-band top, the first cell alone gave (+2/+1) at 5.62 eV; (+1/0) at 6.36 eV.", "At a charge of +2, it has 6 O at 2.07 Å, where Mg had 6 O at 2.10 Å. At a charge of +1, with one unpaired electron and 84% of the atoms' spin on one Hf, it has 6 O at 2.08 to 2.18 Å, where Mg had 6 O at 2.10 Å. At a charge of 0, with two unpaired electrons and 81% of the atoms' spin on one Hf, it has 6 O at 2.19 to 2.23 Å, where Mg had 6 O at 2.10 Å.", "At a charge of +1 the defect can capture a hole from the valence-band top, which frees 5.66 eV. The atoms then move, by 1.1 amu^½ Å in mass-weighted distance, and give 1.28 eV to phonons, so the emission peaks at 4.38 eV. Of that relaxation, 0.48 eV is the correction for the cell's size, mostly for the ions' polarisation beyond it. The motion and its forces are only those within the cell. By the forces that set off that motion, the phonons' mean energy is 80 meV, and so the Huang–Rhys factor is 16. That makes the band 0.75 eV wide at half its height in the cold, and 0.79 eV at 300 K. The two states' parabolas cross 3.7 eV up, which is the classical barrier to capture without light. Any error in HSE06's gap passes into these energies. Stiff modes rule the phonons' mean energy, so the Huang–Rhys factor is a lower bound. This isn't the light of a transition within Hf's own d or f shells, which wasn't calculated. The hole is taken from its band's edge, though by this method it first traps itself in this crystal, by 0.33 eV, which would lower the zero-phonon line by as much. In our tests of an earlier version of this method in GaN, emission peaks were 0.15 to 0.9 eV too low, or 4 to 26% of its gap.", "Where Hf has a partly filled d or f shell, its levels are less sure, since r²SCAN misplaces such a shell. No run was made at a negative charge, since the search stops where PBEsol shows no level of the defect's own for more electrons, so such a state isn't ruled out.", "O₂ is taken as no richer than at 1000 K and 1 bar, and all else is at 0 K. With the Fermi level less than 3.70 eV above the valence-band top its energy is below zero, so it would form until it had pushed the Fermi level back.", "HSE06 often makes so wide a gap too narrow, by a few tenths of an eV or, in the widest, by over 2 eV, so levels may lie further from one edge or both than is given, and one just inside the true gap may be missed. The edges' error also passes into the formation energies of charged states, and of those with a shallow or localised carrier.", "The chemical potentials rest on energies at 0 K in r²SCAN, by our DFT code, of the elements, the host and any competing phases, each relaxed within its symmetry and searched for lower magnetic states in small cells. Those phases were picked from lists of known and predicted crystals by earlier calculations and learned potentials' estimates, so one may have been missed. Unmeasured cells that seem to be only the host with a little of the guest weren't counted.", "The potentials depend on a compound of which our lists have no measured structure. If it isn't really so stable, the defect would usually cost less."], "on HSE06": ["Our DFT code then relaxed the perfect cell and three of the defect's structures in HSE06, on the same lattice. The perfect cell's atoms hardly moved. The valence-band top is the perfect cell's highest level, moved by HSE06's step from its k-point to the true top, and the gap of 6.5 eV is HSE06's by our DFT code.", "At each structure's end our DFT code searched for a lower electronic state, with the net spin free. The atoms were held in that search, so it can miss a state that is lower only once they have moved. For the states that count it found none more than 0.03 eV lower.", "With r²SCAN, VASP also relaxed the states that are stable or nearly so in a larger supercell, of 160 atoms whose images lie 12.6 Å apart, and corrected them likewise. That changed their energies by −0.08 eV at +2, −0.04 eV at +1 and −0.01 eV at 0. HSE06 wasn't run in that cell, and its energies at those charges are given the same changes. Any other charge takes the change of the nearest one that was repeated.", "As the Fermi level rises through the gap, the defect's charge goes from +2 to +1, then 0. (+2/+1) lies 5.53 eV above the valence-band top and 1.01 eV below the conduction-band bottom. (+1/0) lies 6.35 eV above the valence-band top and 0.19 eV below the conduction-band bottom. No negative state was found to be stable in the gap.", "Counting from the valence-band top, the study from r²SCAN's energies, in the same gap, has (+2/+1) at 5.66 eV; (+1/0) at 6.39 eV.", "At a charge of +2, it has 6 O at 2.08 Å, where Mg had 6 O at 2.10 Å. At a charge of +1, with one unpaired electron and 65% of the atoms' spin on one Hf, it has 6 O at 2.08 to 2.18 Å, where Mg had 6 O at 2.10 Å. At a charge of 0, with two unpaired electrons and 59% of the atoms' spin on one Hf, it has 6 O at 2.20 to 2.24 Å, where Mg had 6 O at 2.10 Å.", "The defect's own relaxation in HSE06 gained 0.00 eV at +2, 0.00 eV at +1 and 0.01 eV at 0.", "At a charge of +1 the defect can capture a hole from the valence-band top, which frees 5.53 eV. The atoms then move, by 1.1 amu^½ Å in mass-weighted distance, and give 1.28 eV to phonons, so the emission peaks at 4.26 eV. Of that relaxation, 0.50 eV is the correction for the cell's size, mostly for the ions' polarisation beyond it. The motion and its forces are only those within the cell. By the forces that set off that motion, the phonons' mean energy is 81 meV, and so the Huang–Rhys factor is 16. That makes the band 0.75 eV wide at half its height in the cold, and 0.79 eV at 300 K. The two states' parabolas cross 3.6 eV up, which is the classical barrier to capture without light. Any error in HSE06's gap passes into these energies. Stiff modes rule the phonons' mean energy, so the Huang–Rhys factor is a lower bound. This isn't the light of a transition within Hf's own d or f shells, which wasn't calculated. This hybrid's light, as it's calculated here, wasn't checked against measurement.", "Where Hf has a partly filled d or f shell, its levels are less sure, since its starting structures and spins come from semilocal functionals, and a hybrid too can misplace such a shell. No run was made at a negative charge, since the search stops where PBEsol shows no level of the defect's own for more electrons, so such a state isn't ruled out.", "HSE06 often makes so wide a gap too narrow, by a few tenths of an eV or, in the widest, by over 2 eV, so levels may lie further from one edge or both than is given, and one just inside the true gap may be missed."], "on DD-RSH-CAM": ["Our DFT code then relaxed the perfect cell and three of the defect's structures in DD-RSH-CAM, on the same lattice. The perfect cell's atoms hardly moved. The valence-band top is the perfect cell's highest level, moved by DD-RSH-CAM's step from its k-point to the true top, and the gap of 8.5 eV is DD-RSH-CAM's by our DFT code. DD-RSH-CAM's share of exact exchange falls from 100% at short range to 33% at long range, which is the inverse of the crystal's electronic permittivity, and is half way between at 0.3 Å.", "At each structure's end our DFT code searched for a lower electronic state, with the net spin free. The atoms were held in that search, so it can miss a state that is lower only once they have moved. For the states that count it found none more than 0.03 eV lower.", "With r²SCAN, VASP also relaxed the states that are stable or nearly so in a larger supercell, of 160 atoms whose images lie 12.6 Å apart, and corrected them likewise. That changed their energies by −0.08 eV at +2, −0.04 eV at +1 and −0.01 eV at 0. DD-RSH-CAM wasn't run in that cell, and its energies at those charges are given the same changes. Any other charge takes the change of the nearest one that was repeated.", "As the Fermi level rises through the gap, the defect's charge goes from +2 to +1, then 0. (+2/+1) lies 6.92 eV above the valence-band top and 1.61 eV below the conduction-band bottom. (+1/0) lies 7.82 eV above the valence-band top and 0.70 eV below the conduction-band bottom. No negative state was found to be stable in the gap.", "Counting from the valence-band top, the study from r²SCAN's energies, in HSE06's gap of 6.5 eV, has (+2/+1) at 5.66 eV; (+1/0) at 6.39 eV. That puts (+2/+1) 0.88 eV and (+1/0) 0.15 eV below HSE06's conduction-band bottom.", "At a charge of +2, it has 6 O at 2.07 Å, where Mg had 6 O at 2.10 Å. At a charge of +1, with one unpaired electron and 66% of the atoms' spin on one Hf, it has 6 O at 2.09 to 2.18 Å, where Mg had 6 O at 2.10 Å. At a charge of 0, with two unpaired electrons and 62% of the atoms' spin on one Hf, it has 6 O at 2.20 to 2.25 Å, where Mg had 6 O at 2.10 Å.", "The defect's own relaxation in DD-RSH-CAM gained 0.01 eV at +2, 0.01 eV at +1 and 0.02 eV at 0.", "At a charge of +1 the defect can capture a hole from the valence-band top, which frees 6.92 eV. The atoms then move, by 1.1 amu^½ Å in mass-weighted distance, and give 1.30 eV to phonons, so the emission peaks at 5.62 eV. Of that relaxation, 0.48 eV is the correction for the cell's size, mostly for the ions' polarisation beyond it. The motion and its forces are only those within the cell. By the forces that set off that motion, the phonons' mean energy is 82 meV, and so the Huang–Rhys factor is 16. That makes the band 0.77 eV wide at half its height in the cold, and 0.80 eV at 300 K. The two states' parabolas cross 6.1 eV up, which is the classical barrier to capture without light. Any error in DD-RSH-CAM's gap passes into these energies. Stiff modes rule the phonons' mean energy, so the Huang–Rhys factor is a lower bound. This isn't the light of a transition within Hf's own d or f shells, which wasn't calculated. This hybrid's light, as it's calculated here, wasn't checked against measurement.", "Where Hf has a partly filled d or f shell, its levels are less sure, since its starting structures and spins come from semilocal functionals, and a hybrid too can misplace such a shell. No run was made at a negative charge, since the search stops where PBEsol shows no level of the defect's own for more electrons, so such a state isn't ruled out.", "In our tests on oxides of Zn, Cd or main-group metals, DD-RSH-CAM's gap was usually wider than the measured one, in nine of them by 0.7 eV on average. So this gap may be too wide, and levels may lie nearer one edge or both than is given."]}, "run_times": ["HSE06 single point, with a search for lower states, in our DFT code (78 atoms): 170 s on 8 vCPUs (AMD EPYC).", "HSE06 relaxation, with a search for lower states, in our DFT code (78 atoms): 87 s on 8 vCPUs (AMD EPYC).", "HSE06 band edges of the host in our DFT code (2 atoms): 5 s on 16 vCPUs (AMD EPYC).", "HSE06 relaxation, with a search for lower states, in our DFT code, 3 runs (78 atoms): 13 to 28 s each on one H200.", "DD-RSH-CAM single point, with a search for lower states, in our DFT code (78 atoms): 275 s on 8 vCPUs (AMD EPYC).", "DD-RSH-CAM relaxation, with a search for lower states, in our DFT code (78 atoms): 150 s on 8 vCPUs (AMD EPYC).", "DD-RSH-CAM band edges of the host in our DFT code (2 atoms): 6 s on 16 vCPUs (AMD EPYC).", "DD-RSH-CAM relaxation, with a search for lower states, in our DFT code, 3 runs (78 atoms): 22 to 51 s each on one H200.", "HSE06 single point, with a search for lower states, in our DFT code (78 atoms): 9 s on one H200.", "DD-RSH-CAM single point, with a search for lower states, in our DFT code (78 atoms): 12 s on one H200.", "HSE06 single point of a reference in our DFT code, 2 runs (2 atoms): 24 to 61 s each on 8 vCPUs (AMD EPYC).", "r²SCAN single point, with a search for lower states, in our DFT code, 4 runs (78 atoms): 38 to 144 s each on 8 vCPUs (AMD EPYC, Intel Xeon).", "r²SCAN single point of a reference in our DFT code, 2 runs (2 atoms): 4 to 7 s each on 8 vCPUs (AMD EPYC).", "G₀W₀ of the host in our DFT code (2 atoms): 4 s on 32 vCPUs (AMD EPYC).", "G₀W₀ of a doped supercell in our DFT code (78 atoms): 75 s on 16 vCPUs (AMD EPYC)."]}